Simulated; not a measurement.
{"property": "core-level binding energies and their shifts (XPS)", "surface": "bare C54-TiSi₂(001)", "species": "SOCl2 (thionyl chloride), after a reaction on the surface. It is split into S (bonded to the surface's Si and Ti), O (bonded to the surface's Si and Ti) and 2 × Cl (bonded to the surface's Ti). Within the adsorbate 1 S–O and 2 S–Cl bonds opened. Within the slab 1 Si–Si bond formed.", "structure_from": "r²SCAN+rVV10 in our DFT code relaxed it, after a search with a learned potential. That search was for the whole adsorbate and met this product on the way, so other products may lie lower, and the barrier to it wasn't calculated. In that functional it lies at -10.04 eV from the clean slab and the free adsorbate.", "series": ["Core levels of the products of the adsorption of chlorinating gases on bare C54-TiSi₂(001), changing the gas", "Core levels of the products of the adsorption of compounds of S on bare C54-TiSi₂(001), changing the ligands", "Core levels of the products of the adsorption of SOCl2 on bare silicides and aluminides, changing the compound"], "slab": "The slab was cut from the bulk crystal, with 4 atomic layers. The lowest 2 are held at the bulk's places. Here its cell has 32 Ti, 64 Si, S, O and 2 Cl in all, on 1.57 nm², which makes 0.64 of the added species per nm². This four-layer slab takes a slight (2×1) distortion, which is calculated and not a measured one. The clean face is metastable, as a rearranged form of a slab of 96 atoms lies about 1.1 eV lower in r²SCAN+rVV10.", "definition": "A binding energy is the energy that takes one electron out of that atom's core shell, with the other electrons relaxed and the nuclei held, as in the main line of an X-ray photoelectron spectrum (XPS). It counts from the Fermi level. For a shift from a gas, the clean face's work function is added. A shift is this line less the other, so that a positive one is a higher binding energy. Its initial-state part is the change in the depth of the shell's Kohn–Sham level without a hole, and its final-state part is the rest, which is negative where the hole is better screened. Satellites, multiplets and vibrations are left out.", "method": "Plane-wave PAW DFT in VASP 6.6.1, in r²SCAN, RPBE and PBEsol, all on that one structure, with a cutoff of 450 eV, real-space projectors, Gaussian smearing of 0.15 eV, a Γ-centred 3×3 mesh, and the Coulomb kernel cut off across the vacuum. The PAW files are Ti_sv, Si_GW, S_GW, O and Cl_GW. Each energy is the difference of two self-consistent total energies, with and without the hole (ΔSCF). The hole is spherical and has no spin, and the rest of the core is frozen. The runs have no spin. The electron goes to the Fermi level. Our own classical correction, for a charge and its mirror image with the calculated dipole, takes out the repulsion of the hole's periodic images. Charges are Bader's, from critic2, and count the hole's own. They're only a rough guide to a shift, since a hole makes its atom's basin swell, and the border between two atoms of one element moves easily. So a species' gain of Bader electrons overstates what the hole draws from the slab, most of all where its atom is bonded to the surface. A bond here is a distance within about 0.4 Å of the sum of two covalent radii.", "scale": "The calculation gives only differences, so each functional is made to match one measured line of each element, which no shift depends on: Cl 2p3/2 at 207.39 eV in HCl gas (as given by Beach, 1985); S 2p3/2 at 170.2 eV in H2S gas (as given by Jolly, 1980); O 1s at 539.9 eV in H2O gas (as given by Ozaki et al., 2016); Ti 2p3/2 at 453.8 eV from the Fermi level in titanium (as given by the X-Ray Data Booklet); Si 2p3/2 at 107.1 eV in SiH4 gas (our estimate from the 107.3 eV that Ozaki et al., 2016 give for Si 2p, which we take for the doublet's centre).", "known_errors": "Our lab check was on faces of metals, clean and with atoms or small molecules. r²SCAN missed 19 measured shifts of the substrate's own top atoms by 0.07 eV on average, or 20% of their mean size (RPBE by 0.06 eV and PBEsol by 0.06 eV), and by 0.1 at most, and had the right sign in 15 of the 15 of 0.2 eV or more. It missed 34 binding energies by 0.20 eV on average, or 0.05% (RPBE by 0.26 eV and PBEsol by 0.27 eV), and by 0.7 at most. In a change of those from one species or surface to another it missed by 0.29 eV, or 23% of the changes' mean size. That met our own marks. It had no case like this one, with such a species on this sort of substrate, so these values' errors may be larger. The scale of Ti is set in a metallic crystal, and carries over to other materials less well. On such scales r²SCAN's binding energies of gases were off from measurements by -0.1 to +0.1 eV for Sn, -1.2 to -0.3 eV for Ti, -1.1 to -0.3 eV for Cr, +0.3 to +0.4 eV for Fe and +0.2 to +0.9 eV for Co (at most 0.3%), and no other element was tested. A distance between such a line and another element's has that error too, and shifts between like compounds should be surer. On the molecules by which we chose the PAW files, r²SCAN's shifts differed on average from those of all-electron PySCF, whose whole core relaxes, by 0.09 eV for Cl (3%; 7 molecules; 0.03 eV in the final-state part alone), 0.29 eV for S (6%; 6 molecules; 0.05 eV in the final-state part alone), 0.03 eV for O (2%; 8 molecules; 0.05 eV in the final-state part alone), 0.09 eV for Ti (3%; 3 molecules; 0.10 eV in the final-state part alone) and 0.18 eV for Si (7%; 6 molecules; 0.11 eV in the final-state part alone). In tests on Al, Cu or Ru, a line moved by 0.02 eV on average and 0.07 at most with the holes twice as far apart, at the same coverage (6 holes, in PBEsol); by 0.01 eV on average and 0.02 at most with a finer k-mesh (6 holes, in PBEsol); by 0.04 eV on average and 0.14 at most with a cutoff of 600 eV and exact projectors (6 holes, in r²SCAN). At the top of a tall species the holes' distance moved one by 0.11 eV. No thicker slab of a metal was tested. No shift of a surface species from a free molecule was checked against measurements, and such a one also has the error of the face's vacuum level. The lines are for this coverage, and include the field of the species in the other cells. In three PBEsol tests outside metals, a quarter of the coverage moved a line by 0.14 to 0.37 eV, or 14 to 27% of the species' change to the vacuum level. A line also depends on its structure: bonds 0.02 Å shorter moved one molecule's Hf 4f by 0.22 eV.", "not_calculated": "The lines of 2 further sorts of atom in or beside the species.", "substrate": {"about": "Its own lines are of a hole in a supercell of 108 atoms of the bulk crystal, at the slab's calculated lattice. The scales' crystals have lattices of their own, so even a pure metal's line can differ a little from the one that sets its scale.", "binding_energy_eV": {"Ti 2p3/2": {"r²SCAN": 453.35, "RPBE": 453.39, "PBEsol": 453.36}, "Si 2p3/2": {"r²SCAN": 98.97, "RPBE": 99.08, "PBEsol": 99.16}}, "clean_face's_work_function_eV": {"r²SCAN": 3.76, "RPBE": 3.66, "PBEsol": 3.84}, "work_function_with_the_species_in_r²SCAN_eV": 4.63}, "lines": [{"line": "Cl 2p3/2", "atom": "Cl1", "which_is": "Cl, bonded to Ti of the surface", "atoms_like_it_with_itself": 2, "bond_lengths_ang": {"surface Ti": [2.26]}, "height_over_the_clean_face's_outermost_heavy_atom_ang": 2.4, "binding_energy_eV": {"r²SCAN": 197.94, "RPBE": 197.97, "PBEsol": 198.02}, "shifts": [{"from": "free SOCl2's Cl bonded to S", "eV": {"r²SCAN": -4.72, "RPBE": -4.69, "PBEsol": -4.56}, "initial-state_part_in_r²SCAN_eV": -2.26, "final-state_part_in_r²SCAN_eV": -2.46}], "in_r²SCAN": {"bader_charge_without_and_with_the_hole_e": [-0.61, -0.01], "species'_gain_of_bader_electrons_with_the_hole": 0.46, "correction_for_the_hole's_images_already_included_eV": -0.02}}, {"line": "S 2p3/2", "atom": "S2", "which_is": "S, bonded to 2 Si and Ti of the surface", "atoms_like_it_with_itself": 1, "bond_lengths_ang": {"surface Si": [2.22, 2.25], "surface Ti": [2.52]}, "height_over_the_clean_face's_outermost_heavy_atom_ang": 1.4, "binding_energy_eV": {"r²SCAN": 162.15, "RPBE": 162.15, "PBEsol": 162.23}, "shifts": [{"from": "free SOCl2's S bonded to O and 2 Cl", "eV": {"r²SCAN": -8.49, "RPBE": -8.27, "PBEsol": -8.09}, "initial-state_part_in_r²SCAN_eV": -4.93, "final-state_part_in_r²SCAN_eV": -3.56}], "in_r²SCAN": {"bader_charge_without_and_with_the_hole_e": [-1.27, -0.88], "species'_gain_of_bader_electrons_with_the_hole": 0.63, "correction_for_the_hole's_images_already_included_eV": 0.0}}, {"line": "O 1s", "atom": "O3", "which_is": "O, bonded to Si and Ti of the surface", "atoms_like_it_with_itself": 1, "bond_lengths_ang": {"surface Si": [1.66], "surface Ti": [1.88]}, "height_over_the_clean_face's_outermost_heavy_atom_ang": 1.2, "binding_energy_eV": {"r²SCAN": 529.77, "RPBE": 529.77, "PBEsol": 529.96}, "shifts": [{"from": "free SOCl2's O bonded to S", "eV": {"r²SCAN": -5.61, "RPBE": -5.59, "PBEsol": -5.39}, "initial-state_part_in_r²SCAN_eV": -2.37, "final-state_part_in_r²SCAN_eV": -3.24}], "in_r²SCAN": {"bader_charge_without_and_with_the_hole_e": [-1.42, -0.9], "species'_gain_of_bader_electrons_with_the_hole": 0.53, "correction_for_the_hole's_images_already_included_eV": 0.0}}, {"line": "Ti 2p3/2", "atom": "Ti4", "which_is": "surface Ti bonded to 8 Si, and to Cl of the species", "atoms_like_it_with_itself": 2, "bond_lengths_ang": {"Si": "2.61 to 3.00", "species Cl": [2.26]}, "height_over_the_clean_face's_outermost_heavy_atom_ang": 0.1, "binding_energy_eV": {"r²SCAN": 454.22, "RPBE": 454.2, "PBEsol": 454.16}, "shifts": [{"from": "the substrate's own line", "eV": {"r²SCAN": 0.87, "RPBE": 0.8, "PBEsol": 0.8}, "initial-state_part_in_r²SCAN_eV": 1.1, "final-state_part_in_r²SCAN_eV": -0.23}], "in_r²SCAN": {"bader_charge_without_and_with_the_hole_e": [1.39, 0.98], "range_of_the_like_atoms'_initial-state_shifts_from_this_one_eV": [0.0, 0.11], "correction_for_the_hole's_images_already_included_eV": 0.0}}, {"line": "Si 2p3/2", "atom": "Si5", "which_is": "surface Si bonded to 2 Si and 3 Ti, and to S of the species", "atoms_like_it_with_itself": 1, "bond_lengths_ang": {"Si": [2.41, 2.47], "Ti": [2.56, 2.62, 2.63], "species S": [2.25]}, "height_over_the_clean_face's_outermost_heavy_atom_ang": -0.1, "binding_energy_eV": {"r²SCAN": 99.66, "RPBE": 99.71, "PBEsol": 99.8}, "shifts": [{"from": "the substrate's own line", "eV": {"r²SCAN": 0.68, "RPBE": 0.64, "PBEsol": 0.65}, "initial-state_part_in_r²SCAN_eV": 0.71, "final-state_part_in_r²SCAN_eV": -0.03}], "in_r²SCAN": {"bader_charge_without_and_with_the_hole_e": [0.06, -0.73], "correction_for_the_hole's_images_already_included_eV": 0.0}}, {"line": "Ti 2p3/2", "atom": "Ti6", "which_is": "surface Ti bonded to 8 Si, and to S of the species", "atoms_like_it_with_itself": 1, "bond_lengths_ang": {"Si": "2.54 to 3.02", "species S": [2.52]}, "height_over_the_clean_face's_outermost_heavy_atom_ang": -0.1, "binding_energy_eV": {"r²SCAN": 453.81, "RPBE": 453.82, "PBEsol": 453.79}, "shifts": [{"from": "the substrate's own line", "eV": {"r²SCAN": 0.46, "RPBE": 0.43, "PBEsol": 0.43}, "initial-state_part_in_r²SCAN_eV": 0.76, "final-state_part_in_r²SCAN_eV": -0.3}], "in_r²SCAN": {"bader_charge_without_and_with_the_hole_e": [1.28, 0.88], "correction_for_the_hole's_images_already_included_eV": 0.0}}, {"line": "Ti 2p3/2", "atom": "Ti7", "which_is": "surface Ti bonded to 6 Si, and to O of the species", "atoms_like_it_with_itself": 1, "bond_lengths_ang": {"Si": [2.56, 2.58, 2.69, 2.79, 2.89, 3.07], "species O": [1.88]}, "height_over_the_clean_face's_outermost_heavy_atom_ang": 0.0, "binding_energy_eV": {"r²SCAN": 454.17, "RPBE": 454.16, "PBEsol": 454.14}, "shifts": [{"from": "the substrate's own line", "eV": {"r²SCAN": 0.81, "RPBE": 0.77, "PBEsol": 0.78}, "initial-state_part_in_r²SCAN_eV": 1.11, "final-state_part_in_r²SCAN_eV": -0.3}], "in_r²SCAN": {"bader_charge_without_and_with_the_hole_e": [1.43, 1.02], "correction_for_the_hole's_images_already_included_eV": 0.0}}], "agreement_of_the_functionals": {"shifts_whose_sign_they_agree_on": 7, "shifts_whose_sign_they_disagree_on": 0, "their_mean_span": "0.14 eV, or 5% of the shifts' mean size"}, "clean_face's_top_atoms'_binding_energies_in_r²SCAN_eV": ["Si bonded to 2 Si and 4 Ti, 0.1 Å deep: 99.04", "Ti bonded to 8 Si, 0.1 Å deep: 453.74", "Ti bonded to 10 Si, 2.2 Å deep: 453.35", "Ti bonded to 10 Si, 2.1 Å deep: 453.68", "Si bonded to 2 Si and 5 Ti, 2.2 Å deep: 99.11"], "structure": {"about": "In Å, with z along the outward normal. The atoms with lines are numbered, and the rest of the species and the slab's nearest atoms follow.", "cell_ang": [[12.547, 0.0, 0.0], [-1.763, 12.492, 0.0], [0.0, 0.0, 19.0]], "atoms": ["Cl1 0.00 0.00 0.00", "S2 3.98 -1.08 -0.95", "O3 2.98 1.96 -1.18", "Ti4 -0.11 0.03 -2.25", "Si5 2.38 -0.75 -2.49", "Ti6 3.58 -3.09 -2.42", "Ti7 4.43 1.68 -2.35", "Cl -3.63 3.25 0.00", "Si 1.80 2.34 -2.28", "Si 5.60 -0.85 -2.44", "Ti -3.61 3.23 -2.25", "Si 3.10 -1.76 -4.55", "Si 0.83 -2.68 -2.37", "Si 4.02 -4.36 -4.56", "Ti 2.20 0.86 -4.47", "Si 3.95 3.03 -4.47", "Si 4.88 0.34 -4.51", "Si -0.78 2.55 -2.44", "Si 4.37 -5.62 -2.41", "Si 0.43 -1.26 -4.52", "Si -0.50 1.37 -4.54", "Si 1.79 -5.10 -2.42", "Si 5.98 3.88 -2.44", "Si -1.72 -2.16 -2.50", "Si -2.77 0.77 -2.50", "Si 6.36 -3.56 -2.45", "Si 7.25 1.03 -2.44", "Si 3.43 4.59 -2.31", "Ti 5.77 -2.26 -4.55", "Ti 6.66 2.46 -4.51", "Ti -2.30 -0.70 -4.53", "Ti 1.29 -3.84 -4.59"]}, "run_times": ["the ground state of a slab in VASP, in PBEsol and then RPBE and then r²SCAN (100 atoms): 2,333 s on 16 vCPUs (AMD EPYC).", "a core hole of a slab in VASP, in PBEsol and then RPBE and then r²SCAN, 7 runs (100 atoms): 2,268 to 3,776 s each on 16 vCPUs (AMD EPYC, Intel Xeon)."]}